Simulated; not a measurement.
{"formula": "Ba3Y3ScSe8", "space_group": "R-3m", "property": "orbital make-up of the electronic states", "method": {"name": "r²SCAN+rVV10, with Löwdin's projections of the states", "program": "our DFT code", "known_error": "In our tests on 61 crystals, our DFT code and VASP agreed within 0.05 eV on a centre and 1 point on a share nine times in ten, but another choice of orbitals often changes a share by 10 to 60% of itself, and typically moves a centre by 0.1 eV, or by 0.3 for an early metal's d and 0.7 for a metal's p."}, "notes": ["Our DFT code projects the states on free atoms' orbitals, made orthogonal by Löwdin's method, and our own script averages over energy, so counts and shares are approximate.", "A shell's centre is the mean energy of the middle 80% of its filled states, over all its element's atoms, and its marks are the means around their 10% and 90% points. Its count includes its share of the bonds, so a formally empty shell has one too.", "Energies are from the Fermi level, and states are counted down to −17 eV. A shell may have gaps between its marks, so its centre is a mean and needn't be a level. Weight in a distant band can pull a mark far out, and the centre too.", "Densities of states are of both spins, and are converged to about 5%, except beside narrow peaks and in dips. Those at the Fermi level are averaged over about 0.1 eV, so beside a steep edge they take in its tail.", "The rest of the states lies in shells that aren't named, such as most elements' outer s, or in no orbital, as between the atoms. Most metals' empty p shells aren't projected on, so their neighbours' counts and shares take in part of that weight.", "The empty d shell of Ba is projected on for the shares, and not for the counts.", "The d shells of Ba, Y and Sc are wide enough to take in part of the neighbours' states, so their weight in the filled states and at the Fermi level can be too high.", "These states are calculated without spin–orbit coupling, which would split Ba 5p and Se 4p."], "values": {"filled_shells": {"Ba 5p": {"electrons_per_atom": 6.0, "centre_eV": -14.47, "lower_mark_eV": -15.3, "upper_mark_eV": -13.5}, "Y 4d": {"electrons_per_atom": 1.9, "centre_eV": null, "lower_mark_eV": null, "upper_mark_eV": -0.5}, "Sc 3d": {"electrons_per_atom": 1.6, "centre_eV": null, "lower_mark_eV": null, "upper_mark_eV": -1.0}, "Se 4p": {"electrons_per_atom": 5.0, "centre_eV": -4.1, "lower_mark_eV": -5.3, "upper_mark_eV": -3.1}}, "states_at_the_fermi_level_per_eV_per_atom": 0.3, "mean_states_per_eV_per_atom_in_ranges_from_the_fermi_level": {"−1.5 to 0 eV": 0.089, "−0.3 to 0 eV": 0.26, "0 to 0.3 eV": 0.38, "0 to 1.5 eV": 0.6}, "shares_at_the_fermi_level_percent": {"Y 4d": 41, "Ba 5d": 31, "Sc 3d": 14, "Se 4p": 7, "the rest": 6}, "states_at_the_fermi_level_per_eV_per_atom_of_its_element": {"Ba 5d": 0.47, "Y 4d": 0.62, "Sc 3d": 0.65, "Se 4p": 0.042}}, "structure": {"cell": {"a": 8.291, "c": 22.406}, "sites": [["Ba", "9d", 0.5, 0, 0.5], ["Y", "9e", 0.5, 0, 0], ["Sc", "3a", 0, 0, 0], ["Se", "6c", 0, 0, 0.2619], ["Se", "18h", 0.1625, 0.8375, 0.0689]], "relaxed_in": "r²SCAN+rVV10", "starting_structure": "a calculated one from the Alexandria database"}, "ground_state": {"method": "r²SCAN+rVV10", "program": "our DFT code", "energy_above_hull_meV_per_atom": 47, "magnetic_order": "none"}, "notes_on_the_results": {"notes": ["Part of Y 4d lies far down, among the s bands, which pull its lower mark down to −12.1 eV, and can pull its centre too, which comes out at −4.50 eV, so neither is given as a value.", "Part of Sc 3d lies far down, among the s bands, which pull its lower mark down to −8.7 eV, and can pull its centre too, which comes out at −3.76 eV, so neither is given as a value.", "Within 1.5 eV of the Fermi level the density of states, per eV and atom and averaged over about 0.1 eV, is highest (0.83) at the upper end of that range. Unaveraged, it is under 0.002, as in a gap or a very light band, from about −2.48 to −0.88 eV.", "The remaining notes are on the crystal's structure and ground state.", "The ground state's Fermi level lies about 0.9 eV above a gap of about 1.6 eV, with 2 electrons between them for every 15 atoms."]}, "run_times": {"this_property": ["Our DFT code, r²SCAN+rVV10 single point with density of states, 2 runs (15 atoms, 5×5×5 k-mesh, 10×10×10 k-mesh for the density of states): 51 to 56 s each on 16 vCPUs.", "Of these, the runs added for the analysis of the shells (methods run: r²SCAN+rVV10) used 15 vCPU-minutes.", "Of these, the runs added for the analysis of the Fermi level (methods run: r²SCAN+rVV10) used 14 vCPU-minutes.", "A calculation may also rest on runs that weren't added for it."]}}